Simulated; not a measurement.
{"formula": "Ba2HfO2S2", "space_group": "I4/mmm", "property": "phonon spectrum", "method": {"name": "harmonic phonons by finite displacements in r²SCAN", "program": "The DFT code for the forces and phonopy 4.13 for the interpolation, with our own scripts for the force constants and sums", "known_error": "In our tests of r²SCAN on insulators without moments, the highest optical frequency at Γ, without any longitudinal shift, was typically 1.3% from the measured one (91 crystals) and the entropy at 298 K 1.2% (62), with nine in ten within about 6 and 4%, but one soft polar mode was 30% too low."}, "notes": ["The force constants are from frozen waves at 10 distinct wavevectors, on a superlattice that is at least 12 Å across.", "The LO–TO splitting is from Born charges and ε∞ found by perturbation theory with r²SCAN.", "The optical frequencies at Γ are without the shift of the longitudinal modes.", "The sums over the modes are given whether or not the crystal survives to each temperature, and leave out anharmonicity and thermal expansion.", "An instability between the calculated wavevectors could be missed, as could a weak one to a uniform strain.", "The Debye temperature is that of a Debye spectrum with the same mean frequency, and can lie far from the usual one, which rests on the sound waves.", "The dispersion's lines are in the reciprocal axes of the conventional cell, and run from Γ up to the wave that doubles the primitive cell. A point with * is interpolated, which is least sure for the lowest branches, and can make a real mode imaginary. At ζ = 0 the longitudinal modes have their shift for that direction.", "Wavevectors q are in the reciprocal axes of the conventional cell.", "The values leave out spin–orbit coupling.", "The remaining notes are on the crystal's structure and ground state.", "The gap in r²SCAN is typically 20 to 30% too narrow, by our tests.", "With spin–orbit coupling a gap in r²SCAN is usually too narrow, so it needn't be nearer the real one than the gap without."], "values": {"has_imaginary_modes": false, "highest_frequency_cm-1": 632, "optical_frequencies_at_gamma_cm-1": [58, 58, 81, 81, 101, 110, 143, 143, 224, 224, 225, 227, 227, 269, 307, 366, 366, 367], "highest_longitudinal_frequency_at_gamma_cm-1": 453, "frequencies_at_zone_boundary_cm-1": {"q = (0, 0, 1)": [29, 29, 65, 65, 69, 74, 74, 100, 101, 142, 142, 224, 224, 227, 227, 268, 301, 318, 367, 367, 411], "q = (1/2, 0, 1/2)": [50, 73, 74, 93, 106, 107, 124, 144, 154, 198, 206, 229, 233, 260, 274, 288, 312, 313, 333, 336, 574], "q = (1/2, 1/2, 0)": [72, 72, 78, 86, 87, 94, 136, 150, 197, 197, 210, 216, 226, 233, 250, 262, 313, 314, 389, 407, 632]}, "dispersion_cm-1": {"(ζ, 0, 0)": {"ζ = 0": [0, 0, 0, 58, 81, 81, 94, 101, 110, 143, 221, 224, 225, 227, 227, 269, 307, 326, 366, 367, 453], "ζ = 1/4*": [43, 54, 83, 86, 92, 96, 96, 112, 136, 183, 212, 229, 233, 235, 239, 288, 293, 331, 353, 356, 527], "ζ = 1/2": [50, 73, 74, 93, 106, 107, 124, 143, 155, 198, 204, 229, 237, 257, 274, 288, 312, 313, 333, 336, 574], "ζ = 3/4*": [55, 65, 67, 91, 91, 93, 109, 113, 130, 186, 207, 224, 231, 241, 244, 280, 296, 323, 356, 369, 499], "ζ = 1": [29, 29, 65, 65, 69, 74, 74, 100, 101, 142, 142, 224, 224, 227, 227, 268, 301, 318, 367, 367, 411]}, "(ζ, ζ, 0)": {"ζ = 0": [0, 0, 0, 58, 81, 81, 94, 101, 110, 143, 221, 224, 225, 227, 227, 269, 307, 326, 366, 367, 453], "ζ = 1/8*": [31, 32, 80, 83, 87, 93, 97, 109, 122, 168, 219, 222, 224, 234, 235, 279, 298, 335, 359, 368, 493], "ζ = 1/4": [54, 58, 78, 87, 100, 121, 123, 135, 149, 205, 217, 218, 223, 240, 242, 282, 296, 342, 358, 379, 567], "ζ = 3/8*": [67, 68, 80, 92, 95, 108, 128, 154, 185, 201, 214, 216, 225, 236, 245, 268, 309, 322, 380, 398, 616], "ζ = 1/2": [72, 72, 78, 86, 87, 94, 136, 150, 197, 197, 210, 216, 226, 233, 250, 262, 313, 314, 389, 407, 632]}, "(0, 0, ζ)": {"ζ = 0": [0, 0, 0, 58, 58, 81, 81, 110, 116, 143, 143, 224, 224, 227, 227, 269, 307, 315, 366, 366, 411], "ζ = 1/4*": [11, 11, 22, 58, 58, 81, 81, 108, 115, 142, 142, 224, 224, 227, 227, 269, 306, 316, 367, 367, 411], "ζ = 1/2": [21, 21, 43, 60, 60, 79, 79, 104, 112, 142, 142, 224, 224, 227, 227, 269, 304, 317, 367, 367, 411], "ζ = 3/4*": [27, 27, 61, 63, 63, 76, 76, 101, 106, 142, 142, 224, 224, 227, 227, 268, 302, 318, 367, 367, 411], "ζ = 1": [29, 29, 65, 65, 69, 74, 74, 100, 101, 142, 142, 224, 224, 227, 227, 268, 301, 318, 367, 367, 411]}}, "density_of_states": {"bin_width_cm-1": 40, "percent_of_modes": [1, 13, 18, 10, 3, 20, 9, 7, 8, 5, 1, 0, 0, 1, 2, 1]}, "mean_frequency_cm-1": 211, "mean_frequency_by_element_cm-1": {"Ba": 104, "Hf": 131, "O": 335, "S": 235}, "debye_temperature_of_the_mean_frequency_K": 405, "widest_gap_cm-1": 0, "zero_point_energy_meV_per_atom": 39.2, "vibrational_free_energy_meV_per_atom": {"50 K": 39, "100 K": 35, "200 K": 18, "298 K": -8, "600 K": -132, "1000 K": -354}, "vibrational_entropy_J_per_K_mol_atoms": {"50 K": 3.3, "100 K": 10.0, "200 K": 21.8, "298 K": 30.4, "600 K": 46.8, "1000 K": 59.4}, "isochoric_heat_capacity_J_per_K_mol_atoms": {"50 K": 6.4, "100 K": 13.5, "200 K": 20.1, "298 K": 22.4, "600 K": 24.3, "1000 K": 24.7}, "isochoric_specific_heat_at_298_K_J_per_g_K": 0.286, "mean_on_site_force_constant_N_per_m": {"Ba": 104, "Hf": 233, "O": 120, "S": 111}, "rms_displacement_along_one_axis_at_298_K_Å": {"Ba": 0.087, "Hf": 0.075, "O": 0.091, "S": 0.085}, "rms_displacement_along_one_axis_at_0_K_Å": {"Ba": 0.037, "Hf": 0.031, "O": 0.061, "S": 0.05}, "rms_displacement_by_axis_at_298_K_Å": {"Ba": {"c": 0.1, "perpendicular to c": 0.08}, "Hf": {"c": 0.071, "perpendicular to c": 0.076}, "O": {"c": 0.098, "perpendicular to c": 0.088}, "S": {"c": 0.079, "perpendicular to c": 0.087}}}, "structure": {"cell": {"a": 4.314, "c": 15.804}, "sites": [["Ba", "4e", 0, 0, 0.3682], ["Hf", "2a", 0, 0, 0], ["O", "4c", 0, 0.5, 0], ["S", "4e", 0, 0, 0.1627]], "relaxed_in": "r²SCAN", "starting_structure": "a calculated one from the Alexandria database"}, "ground_state": {"method": "r²SCAN", "program": "dft", "energy_above_hull_meV_per_atom": 87, "magnetic_order": "none"}, "notes_on_the_results": {"notes": ["The zone's boundary is listed only where a wave doubles the cell. The softest mode there has 57% of its kinetic energy on Hf and 35% on Ba, and moves the atoms mostly perpendicular to c. Hf moves furthest.", "The spectrum has no gap wider than 6 cm⁻¹."]}, "run_times": {"this_property": ["r²SCAN single point, 9 runs (7 atoms, 256 k-points): 13 to 56 s each on 4 vCPUs (Intel Xeon), summing to 5.4 min.", "r²SCAN single point, 40 runs: from 9 s (14 atoms, 128 k-points) to 81 s (28 atoms, 64 k-points) on 16 vCPUs, summing to 25 min.", "r²SCAN DFPT permittivity and Born charges with their ground state (7 atoms, 100 k-points, further k-points of its own for the field's response): 26 s on 4 vCPUs (Intel Xeon).", "phonopy, phonon spectrum and thermal properties from given force constants (7 atoms): 2 s on 4 vCPUs (AMD EPYC).", "phonopy, phonon density of states from given force constants (7 atoms): 1 s on 4 vCPUs (AMD EPYC).", "phonopy, phonon dispersion from given force constants (7 atoms): 1 s on 4 vCPUs (AMD EPYC).", "Together these used 7.0 vCPU-hours."]}}